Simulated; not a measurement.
{"step": "C2H4* → 2 CH2*", "face": "Pt(111)", "about": "Part of a network of reactions for the thermal atomic layer deposition of Pt on itself. The slab was cut from the crystal at rev-vdW-DF2's lattice (a = 3.954 Å), and is 6.8 Å thick, with its lowest 50% of atoms held. In rev-vdW-DF2's tests of this slab with Cl, CO and an adatom, a finer k-mesh than the energies' moved an energy of adsorption by up to 0.02 eV (1.5%), a wider cell (where the site was the same) by 0.03 eV (1.7%), and more held layers by 0.04 eV (2.7%), where the percentages are of those energies' mean size.", "method": "Plane-wave PAW DFT in our DFT code. rev-vdW-DF2 made the structures and vibrations, from starts that learned potentials proposed, and r²SCAN+rVV10, optB88-vdW and RPBE are single points on those structures. optB88-vdW is close kin to rev-vdW-DF2, so their agreement shows little, and RPBE has no dispersion, so it binds large fragments too weakly. A star marks what is adsorbed. Each fragment is alone in its cell on a clean face, where a film that grows is crowded and rough. Energies are electronic, with no zero-point energy unless they say so. The slab is Pt76, with its lowest 38 atoms held, in a cell of 1.29 nm² by 22.5 Å, with a dipole correction. Its k-mesh is 2×2 shifted for structures and 3×3 shifted for energies, which are extrapolated from a Gaussian smearing of 0.2 eV. Each energy had a search for lower electronic states. rev-vdW-DF2's also tested for a magnet, and the other methods have spin only where it found one. Wavenumbers are with the slab held still, so by the reduced mass the stretch of a bond to one of its atoms is too low, by up to about half where that atom is much the lighter. Reactants and products are each at their lowest found, and apart, from runs that aren't among those timed here. Free molecules and solids were relaxed in rev-vdW-DF2 too, in cells and meshes of their own, and each method has one cutoff for them and the slab. Atoms count as bonded within 1.22 times the sum of their covalent radii plus 0.1 Å, and hollows of different stacking aren't told apart.", "search": "The learned potential PET-MAD began 18 scans and 40 guesses with the bonds half made, and refined the lowest, which it also tried at 24 other places. Another learned potential climbed from 32 copies of the lowest tops. DFT tried 1 of the lowest paths, and a lower one may exist. Moves between sites and conformers are taken to be faster than the step. One calculator jumped between all these structures, which is the likely cause of any warning on its trajectory's energy.", "known_errors": ["Against 15 barriers of small molecules on Ru, Rh, Ir and NiAl, derived from measurements (three are those of functionals that match molecular beams, one of them RPBE), the mean absolute error was 0.41 eV (46% of the mean size) in rev-vdW-DF2, 0.50 (55%) in r²SCAN+rVV10, 0.35 (39%) in optB88-vdW and 0.16 (18%) in RPBE. On average rev-vdW-DF2 put the 7 from the gas 0.56 eV (77%) too low, the 5 splittings on the surface 0.29 eV (31%) too low and the 3 recombinations 0.28 eV (22%) too high. In rev-vdW-DF2, 29 differences between them of over 0.2 eV (0.87 on average) were 58% off, and 86% had the right sign. So rev-vdW-DF2 missed our pass mark (0.2 eV and 25%, with differences under 50% off and 85% right in sign). RPBE met it. Trends between faces are barely tested. No measured case had a halogen, a precursor or a large ligand, or was on Mo or a silicide.", "A random 162 steps were searched again on PET-MAD alone, about three times as hard and from another seed. In rev-vdW-DF2 its top was over 0.1 eV lower (about 14% of a typical barrier) in 24, and that much higher in 11. Only 10 of the lower ones were converged saddles that lead to the products, and those were at most 0.5 eV lower.", "As a test of the program alone, VASP made r²SCAN+rVV10 single points on the same structures for 1099 steps of smaller fragments without spin. Its barriers differed from our DFT code's by a mean 0.004 eV (0.6% of their mean size), and by at most 0.03."], "outcome": "The top is a saddle that was converged on DFT's forces, with a negative curvature along its mode. DFT relaxations from its two sides gave the structures before and after it. Those could stop at 0.05 eV/Å, so either may be a shelf and no true minimum.", "top_above_the_reactants_eV": {"rev-vdW-DF2": 1.97, "r²SCAN+rVV10": 1.99, "optB88-vdW": 2.08, "RPBE": 2.12, "range": "0.15 eV, 7% of their mean size (0.11 eV without RPBE)"}, "top_above_the_free_molecule_eV": {"rev-vdW-DF2": 0.48, "r²SCAN+rVV10": 0.23, "optB88-vdW": 0.62, "RPBE": 1.4, "range": "1.17 eV, 171% of their mean size (0.39 eV without RPBE)", "signs": "agree"}, "reaction_energy_eV": {"rev-vdW-DF2": 0.61, "r²SCAN+rVV10": 0.52, "optB88-vdW": 0.67, "RPBE": 0.7, "range": "0.18 eV, 29% of their mean size (0.15 eV without RPBE)", "signs": "agree"}, "rates": {"about": "By transition-state theory, at kT/h over the highest in free energy of the top and the two sides, with no tunnelling, diffusion or count of equivalent paths. Where two fragments meet, a constant is per site, and is to be multiplied by both coverages. The adsorbate's atoms vibrate harmonically on a rigid slab, with imaginary modes and those under 50 cm⁻¹ raised to that, which understates the entropy of what is loosely bound.", "°C": [200, 300, 400], "forward": {"rev-vdW-DF2_zero_point_change_to_the_top_eV": -0.1, "rev-vdW-DF2_prefactor_over_the_top_at_300_°C_per_s": "7.6e+12", "log10_rate_constant_per_s": {"rev-vdW-DF2": [-7.2, -3.6, -1.1], "r²SCAN+rVV10": [-7.4, -3.8, -1.3], "optB88-vdW": [-8.3, -4.5, -1.9], "RPBE": [-8.7, -4.9, -2.2], "range": [1.5, 1.3, 1.1], "range_without_RPBE": [1.1, 0.9, 0.8]}}, "backward": {"rev-vdW-DF2_zero_point_change_to_the_top_eV": 0.0, "rev-vdW-DF2_prefactor_over_the_top_at_300_°C_per_s": "1.2e+13", "log10_rate_constant_per_s": {"rev-vdW-DF2": [-1.4, 1.1, 2.9], "r²SCAN+rVV10": [-2.7, 0.1, 2.1], "optB88-vdW": [-1.9, 0.7, 2.6], "RPBE": [-2.0, 0.6, 2.5], "range": [1.3, 1.0, 0.8], "range_without_RPBE": [1.3, 1.0, 0.8]}}, "from_the_gas": {"about": "Of an ideal gas that is trapped at every collision, and then either leaves or takes this step, on 15 sites a nm².", "collisions_per_site_and_s_at_10_Pa": [15000.0, 14000.0, 13000.0], "log10_chance_per_collision": {"rev-vdW-DF2": [-8.9, -7.9, -7.2], "r²SCAN+rVV10": [-6.2, -5.8, -5.4], "optB88-vdW": [-10.4, -9.2, -8.3], "RPBE": [-18.7, -16.0, -14.1], "range": [12.5, 10.2, 8.7], "range_without_RPBE": [4.2, 3.4, 2.9]}}}, "in_rev-vdW-DF2": {"apart": {"C2H4*": "C to 1 Pt (×2)", "CH2*": "C to 2 Pt"}, "along_the_path": {"before": {"eV_against_the_top_on_the_structures_mesh": -1.67, "parting_C1–C4_Å": 1.41, "bonded": "C to 1 Pt (×2)"}, "top": {"eV_against_the_top_on_the_structures_mesh": 0.0, "parting_C1–C4_Å": 1.92, "bonded": "C to 2 Pt (×2)"}, "after": {"eV_against_the_top_on_the_structures_mesh": -1.09, "parting_C1–C4_Å": 2.87, "bonded": "C to 2 Pt (×2)"}}, "at_the_top": {"bonds_to_the_slab_Å": {"C1–Pt(s)": [2.12, 2.22], "C4–Pt(s)": [2.09, 2.25]}, "own_bonds_Å": {"C1–H2": 1.09, "C1–H3": 1.09, "C1–C4": 1.92, "C4–H5": 1.09, "C4–H6": 1.09}, "bader_charge_e": -0.06, "bader_charges_e": {"C1": -0.19, "H2": 0.08, "H3": 0.07, "C4": -0.19, "H5": 0.07, "H6": 0.09}, "work_function_eV": {"clean": 5.95, "with_it": 5.38}, "d_band_centre_of_the_bonded_atoms_when_clean_eV": -2.18, "largest_move_of_a_slab_atom_Å": 0.18, "wavenumbers_cm-1": "589i 144 173 207 487 497 669 679 845 902 937 959 1308 1329 2968 2986 3069 3084", "structure_Å": "C1 0.00 0.00 1.75; H2 0.90 -0.42 2.21; H3 -0.88 -0.05 2.40; C4 0.71 1.78 1.77; H5 0.12 2.43 2.42; H6 1.66 1.46 2.21; Pt(s) -0.07 -1.55 0.16; Pt(s) -0.39 1.23 0.07; Pt(s) 1.86 2.85 0.16"}}, "notes": ["No barrier was sought between the gas and its adsorbed state."], "run_times": ["a search for a fragment's poses with the learned potential PET-MAD (82 atoms): 101 s on 16 vCPUs (AMD EPYC).", "a search for a step's saddles with the learned potential PET-MAD (82 atoms): 838 s on 16 vCPUs (Intel Xeon).", "rev-vdW-DF2 search for a saddle and its ends in our DFT code, with the learned potential PET-MAD choosing the steps (82 atoms): 605 s on 16 vCPUs (Intel Xeon).", "rev-vdW-DF2 relaxation of a slab in our DFT code (76 atoms): 85 s on 16 vCPUs (Intel Xeon).", "rev-vdW-DF2 single point on a slab in our DFT code, with a search for lower electronic states, 3 runs (76 to 82 atoms): 46 to 1,715 s each on 16 vCPUs (AMD EPYC, Intel Xeon).", "r²SCAN+rVV10 single point on a slab in our DFT code, with a search for lower electronic states, 2 runs (76 to 82 atoms): 208 to 409 s each on 16 vCPUs (AMD EPYC, Intel Xeon).", "optB88-vdW single point on a slab in our DFT code, with a search for lower electronic states, 2 runs (76 to 82 atoms): 71 to 91 s each on 16 vCPUs (AMD EPYC).", "RPBE single point on a slab in our DFT code, with a search for lower electronic states, 2 runs (76 to 82 atoms): 58 to 78 s each on 16 vCPUs (AMD EPYC).", "searches for saddles and their ends with a learned potential, and not DFT (82 atoms): 13 s on one shared H100.", "rev-vdW-DF2 force constants of an adsorbate by finite differences in our DFT code (82 atoms): 643 s on 16 vCPUs (AMD EPYC)."]}